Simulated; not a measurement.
{"material": "amorphous N₅₂Si₄₈ at 2.539 g/cm³", "family": "covalent amorphous films", "design": {"base": "Si", "second": "N", "second_percent": 52, "third": null, "third_percent": 0, "fourth": null, "fourth_percent": 0, "packing": 86}, "nominal_atomic_percent": {"N": 52.0, "Si": 48.0}, "method": "One cell of this glass, which learned potentials quenched from the melt and DFT then relaxed. One cell's values scatter about the glass's. Springs hindered gas molecules from forming while it was hot, and where there is Si they also hinder any O from bonding to C or H. The density is an input. So fast a quench leaves far more dangling bonds than a real film has, and the composition may really crystallise or unmix. VASP then calculated the cells in r²SCAN+rVV10 at one k-point, without spin. A cell counts as relaxed if no force is over 0.15 eV/Å. A learned potential proposes how the ions follow a strain or a field, and directions in which it slides are pinned. That can leave one cell's modulus a fifth too high. The moduli are Voigt's averages, an upper bound. Neighbours are counted within 0.4 Å of the sum of their covalent radii but not across four-membered rings, and their means are over the atoms other than hydrogen. The mean bond length averages each kind of bond's median, and leaves out bonds to hydrogen. The formation energy is from the elements' crystals and molecules, whose runs had their own cutoff and k-meshes, with no correction. The electrons' responses are plain r²SCAN's. The spectrum is of independent electrons on a finer mesh, with the empty bands raised by HSE06's shift. The index is at 633 nm, from ε∞ in a finite field, with that spectrum's dispersion. A defect's absorption can pull a cell's index below √ε∞.", "check_against_measurements": {"summary": "Against measurements on deposited films, at their measured densities, this method's mean error, and its root-mean-square error in a change, were: Young's modulus 15% high and 31% (9 cases, and 4 with no value); index 31% high and 76% (10 cases, and 7 with no value); dielectric constant κ 4% low and 23% (13 cases, and 1 with no value). Over amorphous materials of all sorts, they were 1% high and 2% for 50 bond lengths, and 1% high and 13% for 53 coordination numbers. The index did no better than predicting no change. No formation energy or thermal conductivity was compared.", "properties": {"Young's modulus": {"bar": "missed, with an error in a change of 31%, against a bar of 22% and 143% for predicting no change", "least_change_taken_as_resolved": "37%"}, "dielectric constant κ": {"bar": "missed, with an error in a change of 23%, against a bar of 15% and 40% for predicting no change", "least_change_taken_as_resolved": "27%"}, "mean bond length": {"bar": "missed, with an error in a change of 2.7% among films, against a bar of 2% and 22% for predicting no change", "least_change_taken_as_resolved": "4%"}, "mean coordination number": {"bar": "missed, with an error in a change of 13% (15% among films), against a bar of 10% and 69% for predicting no change", "least_change_taken_as_resolved": "17%"}}, "failed": {"refractive index": "an error in a change of 76%, against a bar of 3.5% and 18% for predicting no change"}}, "atoms_in_the_cell": {"N": 52, "Si": 48}, "density_g_per_cm3": 2.539, "youngs_modulus_gpa": 189.09, "mean_coordination": 3.4, "mean_bond_length_angstrom": 1.808, "formation_energy_ev_per_atom": -0.894, "pressure_gpa": -6.483, "bulk_modulus_gpa": 113.969, "shear_modulus_gpa": 77.276, "failures": [], "structure_from_the_learned_potential": {"cubic_cell_side_angstrom": 11.074, "positions_angstrom": {"N": [[6.154, 1.779, 1.427], [2.167, 7.428, 8.999], [9.746, 8.705, 5.478], [1.664, 1.941, 5.018], [5.822, 3.767, 3.476], [8.707, 3.236, 8.364], [3.879, 3.018, 6.295], [3.84, 9.244, 10.252], [6.289, 10.555, 10.813], [6.667, 8.219, 9.333], [8.528, 10.284, 1.746], [6.716, 3.807, 6.152], [10.398, 1.089, 8.916], [3.082, 5.742, 7.414], [8.248, 1.389, 10.715], [3.896, 8.22, 6.332], [2.286, 10.799, 3.448], [7.493, 7.323, 5.802], [9.281, 7.676, 7.988], [0.898, 9.946, 10.089], [1.787, 0.913, 0.719], [1.699, 4.822, 5.235], [1.567, 2.795, 9.6], [4.545, 8.069, 1.717], [0.219, 3.155, 7.106], [10.955, 9.011, 3.054], [1.998, 9.145, 1.334], [8.322, 7.838, 3.284], [3.515, 2.333, 2.396], [7.287, 5.703, 8.225], [10.957, 9.822, 7.634], [4.142, 10.842, 1.444], [2.24, 7.612, 4.001], [9.494, 5.253, 6.606], [0.965, 7.424, 6.442], [4.248, 5.759, 4.91], [7.814, 9.833, 7.273], [2.509, 9.602, 7.773], [7.975, 2.072, 4.235], [10.413, 3.455, 4.505], [1.853, 1.019, 7.527], [10.543, 0.661, 3.614], [5.293, 10.363, 8.129], [7.533, 10.219, 4.547], [5.864, 3.121, 8.38], [4.235, 1.79, 10.467], [5.376, 0.97, 3.884], [3.702, 0.05, 5.842], [8.196, 5.055, 4.137], [8.997, 9.904, 9.86], [6.361, 1.13, 6.368], [10.66, 6.364, 4.207]], "Si": [[2.557, 5.73, 9.111], [1.626, 8.923, 3.007], [0.661, 4.497, 9.939], [10.566, 10.45, 9.181], [1.282, 10.55, 6.91], [6.871, 0.159, 7.69], [8.042, 10.768, 0.049], [3.305, 4.774, 6.012], [5.235, 0.681, 0.493], [8.69, 1.596, 9.005], [5.143, 2.311, 2.776], [7.508, 9.369, 2.964], [2.892, 0.848, 2.068], [2.88, 1.582, 6.214], [5.542, 2.666, 6.729], [7.252, 2.667, 0.372], [6.842, 0.739, 4.747], [3.667, 9.271, 0.893], [4.167, 10.796, 4.169], [5.291, 5.44, 3.541], [0.96, 10.434, 0.651], [5.355, 3.156, 10.021], [3.934, 7.483, 4.771], [7.267, 4.004, 7.814], [10.594, 8.313, 6.914], [4.039, 9.86, 7.006], [1.031, 0.382, 4.582], [8.217, 8.876, 8.672], [1.143, 6.502, 4.946], [9.638, 2.027, 4.04], [9.72, 5.048, 4.859], [4.352, 6.325, 1.568], [5.467, 9.546, 9.642], [4.558, 5.438, 10.462], [0.797, 3.353, 5.464], [6.251, 6.562, 9.255], [10.162, 4.201, 7.908], [8.367, 6.503, 7.095], [7.201, 3.696, 4.507], [5.171, 8.766, 3.252], [8.077, 9.067, 5.767], [0.711, 2.009, 8.305], [2.29, 9.067, 9.403], [2.537, 1.889, 10.613], [10.24, 10.44, 2.275], [9.937, 7.936, 3.955], [7.342, 6.608, 4.177], [2.533, 7.478, 7.285]]}}, "structure_relaxed_by_dft": {"cubic_cell_side_angstrom": 11.074, "positions_angstrom": {"N": [[6.192, 1.75, 1.476], [2.184, 7.416, 9.021], [9.743, 8.71, 5.477], [1.651, 1.936, 5.005], [5.796, 3.757, 3.525], [8.722, 3.243, 8.372], [3.858, 3.014, 6.332], [3.835, 9.265, 10.258], [6.306, 10.547, 10.808], [6.658, 8.206, 9.337], [8.534, 10.278, 1.746], [6.683, 3.805, 6.188], [10.392, 1.076, 8.895], [3.09, 5.761, 7.416], [8.301, 1.36, 10.733], [3.921, 8.22, 6.348], [2.311, 10.802, 3.448], [7.49, 7.333, 5.809], [9.274, 7.668, 7.972], [0.899, 9.95, 10.074], [1.835, 0.892, 0.689], [1.686, 4.821, 5.255], [1.58, 2.776, 9.576], [4.508, 8.064, 1.738], [0.202, 3.122, 7.075], [10.965, 9.025, 3.045], [1.99, 9.172, 1.335], [8.317, 7.842, 3.294], [3.539, 2.31, 2.416], [7.284, 5.696, 8.222], [10.96, 9.804, 7.63], [4.171, 10.832, 1.458], [2.254, 7.642, 4.032], [9.49, 5.244, 6.592], [0.972, 7.436, 6.441], [4.25, 5.756, 4.913], [7.813, 9.837, 7.293], [2.5, 9.574, 7.768], [7.961, 2.08, 4.316], [10.402, 3.485, 4.437], [1.847, 0.987, 7.517], [10.561, 0.69, 3.51], [5.289, 10.36, 8.14], [7.511, 10.212, 4.572], [5.895, 3.092, 8.433], [4.295, 1.808, 10.5], [5.384, 0.939, 3.908], [3.675, 0.027, 5.838], [8.162, 5.061, 4.172], [9.004, 9.882, 9.856], [6.32, 1.121, 6.399], [10.657, 6.388, 4.213]], "Si": [[2.524, 5.695, 9.104], [1.635, 8.929, 3.012], [0.65, 4.478, 10.01], [10.562, 10.444, 9.166], [1.277, 10.528, 6.888], [6.864, 0.166, 7.712], [8.061, 10.751, 0.044], [3.295, 4.78, 6.022], [5.267, 0.684, 0.511], [8.694, 1.608, 9.024], [5.163, 2.292, 2.819], [7.517, 9.381, 2.98], [2.908, 0.843, 2.056], [2.862, 1.576, 6.209], [5.526, 2.662, 6.779], [7.455, 2.623, 0.601], [6.873, 0.776, 4.777], [3.663, 9.271, 0.902], [4.165, 10.793, 4.167], [5.244, 5.424, 3.474], [0.958, 10.441, 0.635], [5.437, 3.192, 10.097], [3.951, 7.481, 4.789], [7.272, 3.993, 7.825], [10.59, 8.3, 6.907], [4.04, 9.855, 7.014], [0.969, 0.421, 4.511], [8.219, 8.856, 8.676], [1.143, 6.496, 4.942], [9.538, 2.221, 3.491], [9.722, 5.031, 4.824], [4.06, 6.288, 1.596], [5.465, 9.539, 9.653], [4.546, 5.42, 10.493], [0.736, 3.342, 5.414], [6.199, 6.552, 9.213], [10.2, 4.214, 7.902], [8.363, 6.487, 7.081], [7.195, 3.668, 4.546], [5.173, 8.742, 3.21], [8.075, 9.064, 5.782], [0.715, 2.001, 8.283], [2.286, 9.054, 9.413], [2.576, 1.893, 10.585], [10.254, 10.483, 2.278], [9.94, 7.949, 3.949], [7.319, 6.606, 4.176], [2.533, 7.5, 7.306]]}}, "run_times": ["melt and quenches on learned NEPs in LAMMPS, and an anneal on PET-MAD-S 1.6, 6 runs (100 atoms): 4,591 to 4,750 s each on 4 vCPUs (AMD EPYC).", "r²SCAN+rVV10 relaxation in VASP, 6 runs (100 atoms): 334 to 991 s each on 16 vCPUs (AMD EPYC, Intel Xeon).", "r²SCAN response to a field in VASP, 4 runs (100 atoms): 659 to 1,736 s each on 16 vCPUs (AMD EPYC, Intel Xeon).", "r²SCAN response to a field in VASP (again, by damped steps, as the Born charges had missed their sum rule), 4 runs (100 atoms): 4,770 to 8,720 s each on 16 vCPUs (AMD EPYC).", "r²SCAN+rVV10 force constants in VASP, 4 runs (100 atoms): 505 to 820 s each on 16 vCPUs (AMD EPYC, Intel Xeon).", "r²SCAN+rVV10 elastic constants in VASP, 6 runs (100 atoms): 806 to 1,452 s each on 16 vCPUs (AMD EPYC, Intel Xeon).", "HSE06 levels in VASP, 4 runs (100 atoms): 100 to 123 s each on 16 vCPUs (AMD EPYC, Intel Xeon).", "r²SCAN optical spectrum in VASP, 4 runs (100 atoms): 367 to 553 s each on 16 vCPUs (AMD EPYC, Intel Xeon)."]}